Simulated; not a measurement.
{"formula": "Na2YAcF8", "space_group": "I-4m2", "property": "Bader charges", "method": {"name": "r²SCAN, with Bader's analysis of the density", "program": "our DFT code", "known_error": "In our tests on over 100 crystals, our DFT code's and VASP's mean charges of an element differed by 0.01 e in the median, and by about 0.3 e at most, in perchlorates, where our DFT code's match a calculation with all the electrons."}, "notes": ["A Bader charge is not an oxidation state: in a salt it's usually smaller, and in an alloy it also counts how the atoms share the space.", "Our own script averages the atoms' charges, and gives any maximum of the density on a bond between two like atoms of a non-metal or metalloid to those atoms.", "The values leave out spin–orbit coupling.", "The remaining notes are on the crystal's structure and ground state.", "The gap of a halide in r²SCAN is typically 25 to 35% too narrow, by our tests."], "values": {"mean_charges_e": {"Na": 0.92, "Y": 2.41, "Ac": 2.47, "F": -0.84}, "mean_basin_volumes_Å3": {"Na": 8.6, "Y": 12.1, "Ac": 20.9, "F": 15.6}}, "structure": {"cell": {"a": 5.589, "c": 11.24}, "sites": [["Na", "2a", 0, 0, 0], ["Na", "2c", 0, 0.5, 0.25], ["Y", "2b", 0, 0, 0.5], ["Ac", "2d", 0, 0.5, 0.75], ["F", "16j", 0.2382, 0.2348, 0.6183]], "relaxed_in": "r²SCAN", "starting_structure": "a calculated one from the Alexandria database"}, "ground_state": {"method": "r²SCAN", "program": "our DFT code", "energy_above_hull_meV_per_atom": 52, "magnetic_order": "none"}, "run_times": {"this_property": ["Our DFT code, r²SCAN single point with Bader charges (12 atoms, 245 k-points): 24 s on 4 vCPUs (Intel Xeon)."]}}